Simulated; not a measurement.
{"formula": "FeB", "space_group": "Pnma", "property": "the elastic constants, and the bulk, shear and Young's moduli", "method": {"name": "small strains, starting from the crystal as relaxed in r²SCAN+rVV10", "program": "our DFT code", "run_in": "r²SCAN+rVV10", "as_run": ["Our DFT code strained the relaxed crystal, in r²SCAN+rVV10."], "in_general": "The cell is strained slightly along each independent direction, its atoms are relaxed, and the elastic constants are read from the stresses, in the ground state's own method and magnetic order. The moduli are Hill's means for a dense polycrystal at 0 K. They say how a perfect crystal gives at first, and nothing of when it yields or breaks. Our DFT code, VASP or ABINIT gives the forces and stresses, and our own scripts fit the constants to them. Outside our DFT code they also relax the atoms, and they correct VASP's stress for its cutoff."}, "notes": ["Our DFT code strained the relaxed crystal, in r²SCAN+rVV10."], "structure": {"cell": {"a": 5.472, "b": 2.922, "c": 4.04}, "sites": [["Fe", "4c", 0.1804, 0.25, 0.1207], ["B", "4c", 0.0359, 0.25, 0.6162]], "relaxed_in": "r²SCAN+rVV10", "starting_structure": "a measured one from the Crystallography Open Database"}, "values": {"bulk_modulus_in_GPa": 242, "shear_modulus_in_GPa": 167, "Young's_modulus_in_GPa": 408}, "notes_on_the_results": {"notes": ["Elastic constants in GPa (atoms relaxed under strains of about 2%, x along a and y in the plane of a and b, averaged over magnetic domains): C₁₁ = 364, C₁₂ = 180, C₁₃ = 127, C₂₂ = 502, C₂₃ = 123, C₃₃ = 470, C₄₄ = 194, C₅₅ = 158, C₆₆ = 200.", "A polycrystal, by Hill's mean: bulk modulus 242 GPa, shear modulus 167 GPa, Young's modulus 408 GPa, Poisson's ratio 0.22."]}, "run_times": {"this_calculation": ["Our DFT code, r²SCAN+rVV10 relaxation in a fixed cell for the elastic constants, 9 runs (16 atoms, 1,330 k-points, spin-polarised): from 2.7 min (5 steps) to 14 min (4 steps) on 16 vCPUs, summing to 46 min."]}}